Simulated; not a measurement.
{"formula": "PtGaO4", "space_group": "I4_1md", "property": "magnetic ground state among collinear orders", "method": {"name": "r²SCAN", "program": "dft", "known_error": "On oxides and halides that come out as metals without a U in our tests, it told rightly whether a magnet has a net moment or is an antiferromagnet in 25 of 44, and gave moments to 32 of 38 that have no magnetic order. Its competing phases and elements may have used one too. Put on one zero, their energies agreed within 0.13 meV per atom in nine of ten, but about one magnetic run in fifty ended in another state."}, "notes": ["The moments are spins alone, and a site's is that within a sphere whose radius is about 0.4 of its atom's shortest bond.", "A label such as O1 counts that element's sites, in the structure's order.", "The values with spin–orbit coupling rest on a further run, with no atom moved and the spins started along c. All the others leave it out.", "Without a U, r²SCAN can turn an insulating oxide or halide with moments into a metal.", "r²SCAN can give a metal moments that are too large, or that the real one lacks, and can choose the wrong order."], "caution": "Some of these results are doubtful; see the notes after them.", "structure": {"cell": {"a": 6.37, "c": 6.157}, "sites": [["Pt", "4a", 0, 0, 0], ["Ga", "4a", 0, 0, 0.4854], ["O", "8b", 0, 0.3043, 0.4951], ["O", "8b", 0, 0.3068, 0.9935]], "relaxed_in": "r²SCAN", "starting_structure": "a calculated one from the Alexandria database"}, "values": {"magnetic_order": "ferromagnetic", "kind_of_order_is_decided_in_this_method": true, "net_moment_μB_per_formula_unit": 1.0, "magnetisation_T": 0.19, "site_moments_μB": {"Pt": 0.3, "O1": 0.13, "O2": 0.16}, "spin_polarisation_at_fermi_level_percent": -89, "whole_band_gap_of_the_insulating_spin_eV": 1.98, "with_spin_orbit": {"sizes_of_spin_moments_μB": {"Pt": 0.26, "O": 0.13}, "net_spin_moment_μB_per_formula_unit": 0.89}, "without_it_on_the_same_k_points": {"sizes_of_spin_moments_μB": {"Pt": 0.3, "O": 0.15}, "net_spin_moment_μB_per_formula_unit": 1.0}, "list_of_orders": [{"order": "parallel spins", "energy_meV_per_magnetic_atom": 0}, {"order": "spins opposed in 1/4 of the Pt–Pt pairs at 3.54 Å, half at 5.46 Å and 1/4 at 5.61 Å", "energy_meV_per_magnetic_atom": 14.1}, {"order": "spins opposed in 1/4 of the Pt–Pt pairs at 3.54 Å, half at 5.46 Å and 3/4 at 5.61 Å", "energy_meV_per_magnetic_atom": 17.9}, {"order": "spins opposed in all of the Pt–Pt pairs at 5.46 Å (0.3 μB on only half of the Pt)", "energy_meV_per_magnetic_atom": 32}]}, "ground_state": {"method": "r²SCAN", "program": "dft", "energy_above_hull_meV_per_atom": 34}, "notes_on_the_results": {"notes": ["By their coarse meshes of k-points, the list's energies can be several meV off.", "The polarisation is averaged over about 0.1 eV, and is negative since it favours the minority spin.", "This is the lowest state found from eight collinear starts. The list's distances and energies, per Pt, are from rougher runs with fewer k-points, on the structure relaxed from parallel spins. With the two compared states relaxed and with the full k-points, the best other state of short period lies 16.8 meV per Pt higher. An order that turns over less often, as with two layers up and two down, lies closer to parallel spins, at +13.5 meV per Pt with the full k-points, but isn't counted as the best other state. The list leaves out further states, from +33 up.", "It is a half-metal, with its gap in the majority spin. The polarisation's average reaches an edge of that gap, so the polarisation isn't a half-metal's 100% in the other spin, and the crystal may only be near one.", "Spin–orbit coupling takes the ground state's density of states at the Fermi level from 0.14 to 0.20 per eV per atom."]}}